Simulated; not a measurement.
{"formula": "Ba2YInTe5", "space_group": "Cmc2_1", "property": "spin–orbit splittings at the band edges", "method": {"name": "r²SCAN with spin–orbit coupling", "program": "dft", "known_error": "In our tests on 11 semiconductors with no atom heavier than tellurium, r²SCAN's split-off energies were typically 5% under the measured ones (in Carrier and Wei, arXiv:cond-mat/0403409), while its gaps are usually too narrow, and its spin splittings have had only one test against measurement (Sakano et al., arXiv:1205.3005)."}, "notes": ["The bands, and so the gap, were made self-consistent with spin–orbit coupling, with no atom moved.", "Coordinates of k are in the reciprocal axes of the conventional cell.", "The remaining notes are on the crystal's structure and ground state.", "Without spin–orbit coupling, a narrow gap in r²SCAN+rVV10 of a compound of Sb, Te, Hg or Tl can be too wide as well as too narrow.", "With spin–orbit coupling a gap in r²SCAN+rVV10 is usually too narrow, so it needn't be nearer the real one than the gap without."], "caution": "Some of these results are doubtful; see the notes after them.", "values": {"r²SCAN_gap_without_the_coupling_eV": 1.07, "r²SCAN_gap_with_the_coupling_eV": 0.84, "valence_top_at": "near k = (0.01, 0.01, 0)", "conduction_bottom_at": "near k = (0.01, 0.01, 0)", "valence_spin_splitting_meV": 0, "valence_spin_splitting_coefficient_α_eV_Å": 0.2, "conduction_spin_splitting_meV": 11, "conduction_spin_splitting_coefficient_α_eV_Å": 0.58}, "measured": ["Measured: band gap 1.36 eV (powder, diffuse reflectance)."], "structure": {"cell": {"a": 4.545, "b": 20.228, "c": 14.189}, "sites": [["Ba", "4a", 0, 0.1191, 0], ["Ba", "4a", 0, 0.1304, 0.3663], ["Y", "4a", 0, 0.2088, 0.6642], ["In", "4a", 0, 0.444, 0.249], ["Te", "4a", 0, 0.049, 0.6316], ["Te", "4a", 0, 0.2922, 0.0207], ["Te", "4a", 0, 0.3097, 0.3174], ["Te", "4a", 0, 0.3563, 0.681], ["Te", "4a", 0, 0.4956, 0.921]], "relaxed_in": "r²SCAN+rVV10", "starting_structure": "a measured one from the Crystallography Open Database"}, "ground_state": {"method": "r²SCAN+rVV10", "program": "dft", "energy_above_hull_meV_per_atom": 0, "magnetic_order": "none"}, "notes_on_the_results": {"notes": ["Without the coupling, the valence edge at Γ has three levels within 102 meV. With it, the second pair of levels there lies 87 meV lower than the first, and the third 397 meV lower. The closest fit to one threefold level has a split-off energy of 346 meV. That doesn't count as a value, since without the coupling another level lies only 218 meV beyond them, and may be among those pairs.", "Without the coupling, the conduction edge isn't a threefold level that lies clear of the other bands, so it gets no split-off energy.", "Spins at the valence edge: the band's two branches lie within 1 meV of each other. Near Γ they part by 2αk, with a linear coefficient α of 0.20 eV Å along [0 1 0], 0.06 along [1 0 0], and next to nothing at right angles to both. The spins keep mostly to one axis, along [1 0 0]. Their component along it makes up 95% of their squared length, with each direction of k weighted by its splitting squared. Rashba's pattern makes up 71% of the spins' squared length, with the same weights.", "Spins at the conduction edge: the band's two branches lie 11 meV apart. The edge lies 0.010 Å⁻¹ from Γ, where time reversal makes them meet, and 2.9 meV lower than the band there. Near Γ they part by 2αk, with a linear coefficient α of 0.58 eV Å along [1 0 0], 0.14 along [0 1 0], and next to nothing at right angles to both. The spins keep mostly to one axis, along [0 1 0]. Their component along it makes up 95% of their squared length, with each direction of k weighted by its splitting squared. Rashba's pattern makes up 73% of the spins' squared length, with the same weights."]}, "run_times": {"this_property": ["r²SCAN single point, 2 runs (18 atoms): 39 s (20 k-points) and 40 s (81 k-points) on 4 vCPUs.", "r²SCAN single point with band energies, 2 runs (18 atoms, 20 k-points): 42 s (bands at 26 k-points) and 62 s (bands at 4 k-points) on 4 vCPUs.", "r²SCAN+SOC single point with band energies (18 atoms, 20 k-points, with a search for the band edges over many further k-points): 2.8 min on 16 vCPUs (AMD EPYC).", "Together these used 56 vCPU-minutes."]}}